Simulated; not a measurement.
{"formula": "Cs2MnSnBr6", "space_group": "Fm-3m", "property": "relaxed structure and formation energy", "method": {"name": "r²SCAN+U+rVV10 (U = 1.7 eV on Mn)", "program": "dft", "known_error": "On oxides and halides with a U in our tests, it missed measured formation enthalpies by 0.03 eV per atom and volumes by 2% on average. Its competing phases and elements may have used any of our builds. Put on one zero, their energies agreed within 0.13 meV per atom in nine of ten, but about one magnetic run in fifty ended in another state."}, "notes": ["A learned potential took the relaxation's first steps, and DFT finished it. No distortion of lower symmetry was looked for, except any that an order of spins or orbitals brings, so the crystal may be unstable against one.", "The values with spin–orbit coupling rest on a further run, with no atom moved and the spins started along c. All the others leave it out.", "The hull is built from a list of measured and predicted phases of these elements, in the same method. Most of those were relaxed by a learned potential and then loosely by DFT, which in a few left the potential's cell as it was.", "The energies of the metals with a U, and of O₂, F₂ and Cl₂, each have a shift that is fitted to measured formation enthalpies.", "The formation energy is relative to bcc Cs, Mn's fitted energy, grey Sn and solid Br₂.", "Our list of phases has no other structure of this formula, so none was compared.", "Its gap is called direct or indirect in the zone of the magnetic cell, which is twice as large as the crystal's primitive cell and folds its bands.", "In our tests on five chlorides and bromides, the gap in r²SCAN with a U was up to 1.5 eV too narrow.", "r²SCAN+U+rVV10 can choose the wrong magnetic order, or give one to a crystal that really has none."], "structure": {"cell": {"a": 11.146}, "sites": [["Cs", "8c", 0.25, 0.25, 0.25], ["Mn", "4a", 0, 0, 0], ["Sn", "4b", 0.5, 0.5, 0.5], ["Br", "24e", 0.2394, 0, 0]], "relaxed_in": "r²SCAN+U+rVV10 (U = 1.7 eV on Mn)", "before_relaxation": {"source": "a calculated one from the Alexandria database", "space_group": "Fm-3m", "cell": {"a": 11.314}, "sites": [["Cs", "8c", 0.25, 0.25, 0.25], ["Mn", "4a", 0, 0, 0], ["Sn", "4b", 0.5, 0.5, 0.5], ["Br", "24e", 0.2378, 0, 0]]}}, "values": {"formation_energy_eV_per_atom": -1.483, "energy_above_hull_meV_per_atom": 17, "band_gap_eV": 2.31, "gap_is_direct": false, "least_direct_gap_eV": 2.4, "density_g_per_cm3": 4.41, "volume_Å3_per_atom": 34.61, "magnetic_order": "antiferromagnetic", "kind_of_order_is_decided_in_this_method": true, "net_moment_μB_per_formula_unit": 0.0, "formation_energy_with_spin_orbit_eV_per_atom": -1.477, "band_gap_with_spin_orbit_eV": 2.27, "dimensions_of_bonding": 3, "is_polar": false, "nearest_neighbours_Å": {"Mn–Br": 2.67, "Sn–Br": 2.9, "Cs–Br": 3.94}, "neighbours": {"Cs": "12 Br at 3.94 Å [CsBr₁₂ cuboctahedron]", "Mn": "6 Br at 2.67 Å [MnBr₆ octahedron]", "Sn": "6 Br at 2.90 Å [SnBr₆ octahedron]", "Br": "1 Mn at 2.67 Å, 1 Sn at 2.90 Å (Mn–Br–Sn 180°) and 4 Cs at 3.94 Å"}, "lowest_mixture_of_other_formulas": [{"formula": "CsMnBr3", "space_group": "P6_3/mmc", "share_of_atoms": 0.5, "formation_energy_eV_per_atom": -1.643, "structure_is_from": "the Materials Project"}, {"formula": "CsSn2Br5", "space_group": "I4/mcm", "share_of_atoms": 0.343, "formation_energy_eV_per_atom": -1.18, "structure_is_from": "the Materials Project"}, {"formula": "Cs4SnBr6", "space_group": "R-3c", "share_of_atoms": 0.157, "formation_energy_eV_per_atom": -1.741, "structure_is_by_analogy": true}], "energy_above_that_mixture_meV_per_atom": 17}, "notes_on_the_results": {"notes": ["Through its 6 Br, Mn shares corners with 6 Sn. Through its 6 Br, Sn shares corners with 6 Mn. That count leaves out Cs.", "Occupations of the d shells' natural orbitals, out of 1 for each spin, with U = 1.7 eV on Mn: Mn, majority 1.00 × 3, 0.99 × 2 and minority 0.11 × 2, 0.03 × 3."]}, "run_times": {"relaxation_and_ground_state": ["The learned potential PET-OMat, first guess at the structure, which DFT may not use (10 atoms): 7 s on 4 vCPUs (Intel Xeon).", "r²SCAN+U+rVV10 single point, 7 runs (spin-polarised): from 9 s (10 atoms, 3×3×3 k-mesh, light settings) to 43 s (10 atoms, 5×5×5 k-mesh) on 4 vCPUs (Intel Xeon), summing to 2.2 min.", "r²SCAN+U+rVV10 single point (20 atoms, 64 k-points, spin-polarised): 10 s on 16 vCPUs (Intel Xeon).", "r²SCAN+U+rVV10 relaxation (10 atoms, 3×3×3 k-mesh, spin-polarised, 5 steps): 43 s on 4 vCPUs (Intel Xeon).", "r²SCAN+U+rVV10 single point (20 atoms, 64 k-points, spin-polarised): 60 s on 16 vCPUs (Intel Xeon).", "r²SCAN+U+rVV10 single point with band energies, 3 runs (20 atoms, spin-polarised): from 16 s (64 k-points, bands at 27 k-points) to 27 s (64 k-points, bands at 25 k-points) on 16 vCPUs, summing to 62 s.", "r²SCAN+U+rVV10+SOC single point with band energies (20 atoms, 16 k-points, bands at 9 k-points): 29 s on 16 vCPUs (Intel Xeon).", "Together these used 55 vCPU-minutes."]}}